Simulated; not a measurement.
{"formula": "RbIrWO6", "space_group": "Imma", "property": "a calculation that gave no result", "of": {"calculation": "magnetocrystalline anisotropy", "settings": {"functional": "r2SCAN", "self-consistent": false}}, "method": {"name": "magnetocrystalline anisotropy, for the crystal as relaxed in r²SCAN", "program": "dft"}, "notes": ["The remaining notes are on the crystal's structure and ground state.", "Without a U, r²SCAN can turn an insulating oxide or halide with moments into a metal.", "The magnetic orders were compared without spin–orbit coupling, which is strong on Ir, and can change which is lowest.", "r²SCAN can give a metal moments that are too large, or that the real one lacks, and can choose the wrong order."], "structure": {"cell": {"a": 7.079, "b": 7.287, "c": 10.239}, "sites": [["Rb", "4e", 0, 0.25, 0.6179], ["Ir", "4c", 0.25, 0.25, 0.25], ["W", "4a", 0, 0, 0], ["O", "4e", 0, 0.25, 0.3222], ["O", "4e", 0, 0.25, 0.9379], ["O", "16j", 0.1909, 0.0605, 0.1222]], "relaxed_in": "r²SCAN", "starting_structure": "a calculated one from the Alexandria database"}, "ground_state": {"method": "r²SCAN", "program": "dft", "energy_above_hull_meV_per_atom": 55, "magnetic_order": "antiferromagnetic"}, "notes_on_the_results": {"notes": ["The anisotropy is not settled, since the spins' response to spin–orbit coupling could not be solved.", "The remaining notes are on the crystal's structure and ground state.", "Spin–orbit coupling takes the ground state's density of states at the Fermi level from 0.21 to 0.15 per eV per atom."]}, "run_times": {"this_calculation": ["r²SCAN single point with force-theorem magnetic anisotropy, stopped by an error (18 atoms, 180 k-points, spin-polarised): 98 s on 16 vCPUs (Intel Xeon)."]}}